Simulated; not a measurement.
{"formula": "Mn2CrGeSe6", "space_group": "R3", "property": "magnetic moments under pressure", "method": {"name": "r²SCAN, from cells of slightly less and more volume with the shape and atoms relaxed, at 0 K", "program": "dft", "known_error": "In our tests of r²SCAN on three strongly magnetic metals, the net moment's fall with pressure was within 12% of the measured one in two of them, but three times too small in YFe₂, and in 29 crystals whose d ln m/d ln V was 1 or more, another meta-GGA found no magnetic order in half, and typically differed by a factor of two in the rest."}, "notes": ["The remaining notes are on the crystal's structure and ground state.", "Without a U, r²SCAN can turn an insulating sulfide or selenide with moments into a metal, as r²SCAN did GaV₄S₈ in our tests, though most such metals had no gap in HSE06 either.", "r²SCAN can give a metal moments that are too large, or that the real one lacks, and can choose the wrong order."], "structure": {"cell": {"a": 6.499, "c": 17.429}, "sites": [["Mn", "3a", 0, 0, 0], ["Mn", "3a", 0, 0, 0.4942], ["Cr", "3a", 0, 0, 0.6869], ["Ge", "3a", 0, 0, 0.1939], ["Se", "9b", -0.0014, 0.6844, 0.0898], ["Se", "9b", 0.0229, 0.3757, 0.2588]], "relaxed_in": "r²SCAN", "starting_structure": "a calculated one from the Alexandria database"}, "values": {"log_moment_slope_with_log_volume": 0.65, "hydrostatic_bulk_modulus_GPa": 68.6}, "ground_state": {"method": "r²SCAN", "program": "dft", "energy_above_hull_meV_per_atom": 108, "magnetic_order": "ferromagnetic"}, "notes_on_the_results": {"notes": ["With 2% less and more volume (steps of 0.02 in ln V), and the shape and atoms relaxed, in the same magnetic order, the pressure changes by +1.43 and −1.31 GPa, which is a bulk modulus of 68.6 GPa. Each 1% of volume changes a by 0.32% and c by 0.36%.", "The integral of the spin density's size, which is 1.28 μB per atom, changes by −1.29% when squeezed and by +1.30% when stretched, so d ln m/d ln V is 0.65. The net moment changes by −0.003 and −0.001 μB per formula unit."]}, "run_times": {"this_property": ["r²SCAN relaxation in a fixed cell, 5 runs (10 atoms, 432 k-points, spin-polarised): from 35 s (2 steps) to 53 s (4 steps) on 16 vCPUs (AMD EPYC), summing to 3.9 min."]}}